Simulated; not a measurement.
{"formula": "Tl2TeBr6", "space_group": "P4/mnc", "property": "an insulator's quasiparticle gap, as photoemission measures it", "method": {"name": "G₀W₀, starting from the crystal as relaxed in r²SCAN+rVV10", "program": "dft", "settings": {"start": "PBE"}, "as_run": ["G₀W₀ from PBE, by the DFT code, on the structure that r²SCAN+rVV10 relaxed in the DFT code, with the screening's full dependence on frequency and without spin–orbit coupling or phonons."], "by_quantity": ["band gap, least direct gap: G₀W₀ from PBE"], "in_general": "One step of many-body perturbation theory corrects a starting functional's band edges for screened exchange and correlation. Excitons, phonons and spin–orbit coupling, which usually lower absorption edges, are left out. Started from r²SCAN it averaged 0.1 eV above 24 simple solids' measured gaps, and started from HSE06 0.3, scattering by 0.2. From r²SCAN, shallow filled d levels left gaps too narrow, by 1.4 eV in CuCl and 0.5 in ZnO, probably partly because our basis is incomplete. The DFT code calculates the quasiparticle levels. Our own scripts extrapolate them in plane waves and k-points, interpolate the corrections onto the crystal's denser bands, and for heavy atoms may estimate spin–orbit coupling from its effect in r²SCAN.", "caveats": ["One step of GW depends on its start. From PBE it usually leaves gaps too narrow, most with shallow filled d levels, or where it more than doubles PBE's gap."]}, "notes": ["G₀W₀ from PBE, by the DFT code, on the structure that r²SCAN+rVV10 relaxed in the DFT code, with the screening's full dependence on frequency and without spin–orbit coupling or phonons."], "values": {"band_gap_by_G₀W₀_from_PBE_in_eV": 3.12, "least_direct_gap_by_G₀W₀_from_PBE_in_eV": 3.35, "excess_of_the_least_direct_gap_over_the_band_gap_by_G₀W₀_from_PBE_in_eV": 0.22}, "structure": {"cell": {"a": 7.28, "c": 10.987}, "sites": [["Tl", "4d", 0, 0.5, 0.25], ["Te", "2a", 0, 0, 0], ["Br", "4e", 0, 0, 0.2476], ["Br", "8h", 0.2052, 0.3097, 0]], "relaxed_in": "r²SCAN+rVV10", "starting_structure": "a measured one from the Crystallography Open Database"}, "notes_on_the_results": {"notes": ["Band gap by G₀W₀: 3.12 eV, indirect, from M to R. The least direct gap is 3.35 eV, at R.", "In PBE, G₀W₀'s two edge states lie 2.02 eV apart. With bare exact exchange in place of PBE's exchange and correlation they would lie 7.6 eV apart, so screening takes back 4.5 eV. The quasiparticles' weights Z are 0.75 at the top and 0.77 at the bottom.", "Convergence: 8 k-points, with the screening and the empty bands cut off at 100 eV, give an unconverged 3.02 eV. Extrapolating the mesh, from 4 and 8 points, changes that by +0.02 eV. Extrapolating the basis, by runs with harder PAW files and cutoffs of up to 260 eV on a coarser mesh, and by a remainder that is fitted to higher cutoffs in small cells, changes it by +0.09 eV. The numerical error is about ±0.06 eV, mostly from the basis.", "Spin–orbit coupling narrows r²SCAN's gap by 0.17 eV."], "on_the_method": {"caveats": ["The numerical error is about ±0.06 eV, mostly from the basis."], "uncertainty_of_the_calculation": {"band gap": "0.06 eV"}}}, "run_times": {"this_calculation": ["G₀W₀@PBE quasiparticle energies with their ground state, 2 runs (18 atoms, 1,406 bands, 100 eV screening cutoff): 12 min (2 k-points) and 12 min (4 k-points) on 4 vCPUs (Intel Xeon).", "G₀W₀@PBE quasiparticle energies with their ground state, 3 runs (18 atoms): from 4.0 min (2 k-points, 1,583 bands, 105 eV screening cutoff) to 16 min (2 k-points, 2,962 bands, 165 eV screening cutoff) on 16 vCPUs (Intel Xeon), summing to 27 min.", "G₀W₀@PBE quasiparticle energies with their ground state (18 atoms, 2 k-points, 5,703 bands, 260 eV screening cutoff): 21 min on 60 vCPUs (AMD EPYC).", "r²SCAN+rVV10 single point with band energies (18 atoms, 36 k-points, bands at 1 k-point): 25 s on 4 vCPUs (Intel Xeon).", "r²SCAN single point, 2 runs (18 atoms): 21 s (64 k-points) and 40 s (36 k-points) on 4 vCPUs (Intel Xeon).", "r²SCAN single point with band energies, 2 runs (18 atoms, 36 k-points): 9 s (bands at 20 k-points) and 16 s (bands at 29 k-points) on 16 vCPUs.", "r²SCAN single point with band energies, 3 runs (18 atoms, 36 k-points, bands at 10 k-points): 17 to 19 s each on 4 vCPUs (Intel Xeon), summing to 54 s.", "r²SCAN+SOC single point with band energies (18 atoms, 36 k-points, with a search for the band edges over many further k-points): 23 s on 16 vCPUs (Intel Xeon).", "Together these used 30 vCPU-hours."]}}